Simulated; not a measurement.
{"formula": "SrFeF5", "space_group": "C2/c", "property": "lattice thermal conductivity", "of": {"temperature_K": 300}, "method": {"name": "the phonons' Boltzmann equation with three-phonon, four-phonon and isotope scattering but none by spins, and wave-like tunnelling between branches, on forces from r²SCAN+U", "program": "The DFT code, phono3py 4.13 and FourPhonon 1.3, with our own scripts for the force constants", "known_error": "In our tests near 300 K, some in PBEsol, crystals that were too anharmonic for this method or had imaginary modes came out at 0.3 to 4 times the measured value."}, "notes": ["The crystal is taken as perfectly ordered, and any mixing of its elements on one kind of site, as in a solid solution, would usually lower the conductivity, and greatly if their masses differ widely.", "The forces are those of the antiferromagnetic state that was calculated, at 0 K. Heat that the spins carry is left out, and so is their scattering of phonons. That scattering would lower the lattice's part, above all where the spins are disordered. In our test at 300 K, MnF₂, MnO and MnTe, and NiO and Fe₂O₃ with a U, came out at 0.7 to 1.4 times their measured conductivities, but Cr₂O₃ at 3.4 times.", "An element's sites are numbered in the order in which the structure lists them.", "Wavevectors q are in the reciprocal axes of the conventional cell.", "The remaining notes are on the crystal's structure and ground state.", "In our tests on five chlorides and bromides, the gap in r²SCAN with a U was up to 1.5 eV too narrow. We have tested no fluoride, whose gap may be several eV too narrow.", "r²SCAN+U can choose the wrong magnetic order, or give one to a crystal that really has none."], "caution": "Some of these results are doubtful; see the notes after them.", "values": {"conductivity_W_per_m_K": null}, "structure": {"cell": {"a": 9.372, "b": 6.726, "c": 7.866, "beta": 114.91}, "sites": [["Sr", "4e", 0, 0.4533, 0.25], ["Fe", "4a", 0, 0, 0], ["F", "4e", 0, 0.064, 0.25], ["F", "8f", 0.0113, 0.2866, 0.9729], ["F", "8f", 0.2209, 0.0184, 0.613]], "relaxed_in": "r²SCAN+U (U = 2.5 eV on Fe)", "starting_structure": "a calculated one from the Alexandria database"}, "ground_state": {"method": "r²SCAN+U", "program": "dft", "energy_above_hull_meV_per_atom": 32, "magnetic_order": "antiferromagnetic"}, "notes_on_the_results": {"notes": ["The conductivity isn't settled, since at 300 K the calculated widths of its phonons are on average 11.6% of their frequencies, and we trust this perturbation theory only up to 8%. Without four-phonon scattering, whose calculated rates are unsure once they are so high, the mean width would be 5.0%. The fitted force constants give no imaginary phonon.", "The solution itself came to 1.49 W/(m K), as a mean over directions. That and the figures below may be far off, and count as no values. In our tests, crystals that were too anharmonic mostly came out at 0.4 to 0.9 times their measured conductivities, but CuI at 4 times. The force constants were fitted to the forces in 100 randomly displaced supercells, with Born charges found by perturbation theory with PBEsol+U, on the crystal as relaxed in that, with a U of 3.5 eV on Fe.", "By direction, the solution came to 1.76 W/(m K) along a, 0.96 along b and 1.76 along c.", "The heat capacity is 2.23 MJ/(m³ K). In displacements as large as classical thermal motion's, the cubic forces are 20% of the harmonic ones. The strongest bonds set that figure, which says little of a loosely held atom. Over all the modes, most of which carry little heat, the phonons' widths are on average 11.6% of their frequencies, and would be 5.0% without four-phonon scattering. Four-phonon collisions make 35% of the scattering of those that carry the heat.", "Half of the heat is carried by phonons below 88 cm⁻¹, and nine tenths below 327, in a spectrum that reaches 651. Half is carried by free paths of over 1.4 nm, in modes that hold 5.4% of the heat capacity. Half is carried by phonons that are faster than 2.6 km/s, and half by those that live longer than 0.57 ps. These medians follow whichever modes still carry the heat, so more scattering can raise them.", "By frequency, in steps of 50 cm⁻¹ from zero, the shares of the heat are 30, 24, 12, 8, 8, 5, 5, 1, 1 and 3%, with 3% above 500. By branch, counted from the lowest at each wavevector, the first 6 carry 22, 6, 4, 5, 5 and 8%, and the other 36 together 49%.", "These are the 8 modes with the largest shares of the heat on this mesh of 630 wavevectors, each with its number of equivalent wavevectors, its frequency, speed and lifetime, and their joint share: branch 1 at q = (0, 1/9, 1/7), ×4, 24 cm⁻¹, 5.6 km/s, 6.6 ps, 3.8%; branch 1 at q = (0, 2/9, 1/7), ×4, 28 cm⁻¹, 5.5 km/s, 5.4 ps, 2.5%; branch 1 at q = (0, 0, 1/7), ×2, 21 cm⁻¹, 3.3 km/s, 17 ps, 2.0%; branch 2 at q = (0, 1/9, 0), ×2, 19 cm⁻¹, 3.3 km/s, 16 ps, 1.6%; branch 1 at q = (1/5, 1/9, −1/7), ×4, 26 cm⁻¹, 2.8 km/s, 9.7 ps, 1.5%; branch 1 at q = (1/5, 1/9, −2/7), ×4, 24 cm⁻¹, 5.4 km/s, 3.0 ps, 1.4%; branch 1 at q = (1/5, 0, −2/7), ×2, 23 cm⁻¹, 5.7 km/s, 4.5 ps, 1.2%; branch 2 at q = (0, 0, 1/7), ×2, 22 cm⁻¹, 7.1 km/s, 2.2 ps, 1.2%. The modes nearest Γ also stand for the longer waves that the mesh misses, so their shares, and those of the lowest frequencies, depend on the mesh. The four-phonon rates are sampled at random, so the lifetime and share of a mode that is scattered mostly that way can be far off.", "It would be 84% higher without four-phonon scattering, the same with one isotope of each element, and the same by relaxation times, which treat every collision as resisting the flow. The rise without four-phonon scattering is more than those collisions' share suggests, partly since it rests on modes with little other scattering, which are sampled coarsely. Tunnelling between modes gives 35% of it, or 0.52 W/(m K), which is left out of the shares of the heat above. Our own correction for the longest sound waves, which phono3py's mesh samples poorly, gives 5% of the conductivity. In grains of 100 nm, whose walls scatter every phonon, it is 1.41 W/(m K), or 95% as much. That includes 0.52 W/(m K) of tunnelling, which was calculated again with the walls' scattering added to the modes' widths. Of the heat in those grains, tunnelling aside, half is carried below 94 cm⁻¹ and nine tenths below 333, and the lowest three branches carry 29%. With tunnelling, the conductivity within such a grain is 1.67 W/(m K) along a, 0.91 along b and 1.69 along c. Tunnelling isn't calculated again for the mean values without four-phonon scattering and with one isotope of each element, but is held at 0.52 W/(m K).", "By the fitted force constants, the lowest optical mode at Γ is 32 cm⁻¹, with 100% of its kinetic energy on F (52% on F3 and 47% on F2); and the lowest mode of the waves that double the cell, at the zone-boundary point q = (1, 0, 0), is 26 cm⁻¹, moving the atoms mostly along c, with 43% of its kinetic energy on Sr, 34% on F (17% on F2) and 24% on Fe. Under 40 cm⁻¹ the fit can be off by tens of cm⁻¹, and can hide a weak instability. A mode can be low because its atoms are heavy, so these shares needn't show which atom is held most loosely.", "At 300 K its phonons are strongly damped. Heat then also shifts their frequencies, which is left out, and can change the value by a third or more.", "A separate calculation of its harmonic spectrum, by frozen waves, found no imaginary mode at its own wavevectors.", "The remaining notes are on the crystal's structure and ground state.", "The crystal lies 32 meV per atom above another structure of this formula, a measured one (COD 1525539) in space group P2_1/c."]}, "run_times": {"this_property": ["Drawing of randomly displaced supercells: 2 s on 4 vCPUs (AMD EPYC).", "r²SCAN+U single point, 102 runs (spin-polarised): from 6 s (70 atoms, 2 k-points) to 71 s (70 atoms, 9 k-points) on 16 vCPUs, summing to 36 min.", "r²SCAN+U single point, 2 runs (42 atoms, 4 k-points, spin-polarised): 46 to 52 s each on 4 vCPUs (Intel Xeon).", "PBEsol+U single point (14 atoms, 48 k-points, spin-polarised): 22 s on 4 vCPUs (Intel Xeon).", "PBEsol+U single point (14 atoms, 196 k-points, spin-polarised): 19 s on 16 vCPUs (Intel Xeon).", "PBEsol+U relaxation (14 atoms, 48 k-points, spin-polarised, 5 steps): 10 s on 16 vCPUs (AMD EPYC).", "PBEsol+U single point with band energies, 3 runs (14 atoms, 196 k-points, spin-polarised): from 20 s (bands at 183 k-points) to 67 s (bands at 60 k-points) on 16 vCPUs, summing to 1.8 min.", "PBEsol+U DFPT permittivity and Born charges with their ground state (14 atoms, 75 k-points, further k-points of its own for the field's response, spin-polarised): 36 s on 16 vCPUs (AMD EPYC).", "phono3py and FourPhonon, phonon Boltzmann transport with three-phonon scattering and randomly sampled four-phonon processes, after a fit of force constants to given forces (14 atoms, 630 three-phonon q-points): 5.9 min on 16 vCPUs (Intel Xeon).", "Together these used 12 vCPU-hours."]}}